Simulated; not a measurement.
{"formula": "BaMgPdAg", "space_group": "R3m", "property": "orbital make-up of the electronic states", "method": {"name": "r²SCAN, with Löwdin's projections of the states", "program": "our DFT code", "known_error": "In our tests on 61 crystals, our DFT code and VASP agreed within 0.05 eV on a centre and 1 point on a share nine times in ten, but another choice of orbitals often changes a share by 10 to 60% of itself, and typically moves a centre by 0.1 eV, or by 0.3 for an early metal's d and 0.7 for a metal's p."}, "notes": ["Our DFT code projects the states on free atoms' orbitals, made orthogonal by Löwdin's method, and our own script averages over energy, so counts and shares are approximate.", "A shell's centre is the mean energy of the middle 80% of its filled states, over all its element's atoms, and its marks are the means around their 10% and 90% points. Its count includes its share of the bonds, so a formally empty shell has one too.", "Energies are from the Fermi level, and states are counted down to −12 eV, or −17 for Ba 5p. A shell may have gaps between its marks, so its centre is a mean and needn't be a level. Weight in a distant band can pull a mark far out, and the centre too.", "Densities of states are of both spins, and are converged to about 5%, except beside narrow peaks and in dips. Those at the Fermi level are averaged over about 0.1 eV, so beside a steep edge they take in its tail.", "The empty d shell of Ba is projected on for the shares, and not for the counts.", "The d shell of Ba is wide enough to take in part of the neighbours' states, so its weight at the Fermi level can be too high.", "These states are calculated without spin–orbit coupling, which would split Ba 5p."], "caution": "Some of these results are doubtful; see the notes after them.", "structure": {"cell": {"a": 4.684, "c": 16.92}, "sites": [["Ba", "3a", 0, 0, 0], ["Mg", "3a", 0, 0, 0.4921], ["Pd", "3a", 0, 0, 0.8053], ["Ag", "3a", 0, 0, 0.1974]], "relaxed_in": "r²SCAN", "starting_structure": "a calculated one from the Alexandria database"}, "values": {"filled_shells": {"Ba 5p": {"electrons_per_atom": 6.0, "centre_eV": -13.98, "lower_mark_eV": -14.1, "upper_mark_eV": -13.9}, "Pd 4d": {"electrons_per_atom": 9.7, "centre_eV": -2.61, "lower_mark_eV": -3.8, "upper_mark_eV": -2.1}, "Ag 4d": {"electrons_per_atom": 9.9, "centre_eV": -5.13, "lower_mark_eV": -5.4, "upper_mark_eV": -4.2}}, "states_at_the_fermi_level_per_eV_per_atom": 0.34, "mean_states_per_eV_per_atom_in_ranges_from_the_fermi_level": {"−1.5 to 0 eV": 0.39, "−0.3 to 0 eV": 0.4, "0 to 0.3 eV": 0.33, "0 to 1.5 eV": 0.63}, "shares_at_the_fermi_level_percent": {"Ba 5d": 38, "Pd 4d": 8, "Ag 4d": 2, "the rest": 52}, "states_at_the_fermi_level_per_eV_per_atom_of_its_element": {"Ba 5d": 0.51, "Pd 4d": 0.11, "Ag 4d": 0.025}}, "ground_state": {"method": "r²SCAN", "program": "our DFT code", "energy_above_hull_meV_per_atom": 59, "magnetic_order": "none"}, "notes_on_the_results": {"notes": ["Within 1.5 eV of the Fermi level the density of states, per eV and atom and averaged over about 0.1 eV, is highest (1.08) at +1.30 eV. Within 1.5 eV of the Fermi level it is lowest (0.32) at −1.35 eV.", "The rest of the states lies in shells that aren't named, such as most elements' outer s, or in no orbital, as between the atoms. At the Fermi level it is so large that the named shells are a poor description. Most metals' empty p shells aren't projected on, so their neighbours' counts and shares take in part of that weight."]}, "run_times": {"this_property": ["Our DFT code, r²SCAN single point with density of states, 2 runs (4 atoms, 9×9×9 k-mesh, 17×17×17 k-mesh for the density of states): 17 to 18 s each on 16 vCPUs (AMD EPYC).", "Of these, the runs added for the analysis of the shells (methods run: r²SCAN) used 4.8 vCPU-minutes.", "Of these, the runs added for the analysis of the Fermi level (methods run: r²SCAN) used 4.5 vCPU-minutes.", "A calculation may also rest on runs that weren't added for it."]}}